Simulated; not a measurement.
{"formula": "Ce2NiS4", "space_group": "P2_1/m", "property": "Bader charges", "method": {"name": "r²SCAN, with Bader's analysis of the density", "program": "our DFT code", "known_error": "In our tests on over 100 crystals, our DFT code's and VASP's mean charges of an element differed by 0.01 e in the median, and by about 0.3 e at most, in perchlorates, where our DFT code's match a calculation with all the electrons."}, "notes": ["Sites are numbered by element in the order of the structure's list, and are given only where an element's atoms differ by 0.05 e or more.", "A Bader charge is not an oxidation state: in a salt it's usually smaller, and in an alloy it also counts how the atoms share the space.", "Our own script averages the atoms' charges, and gives any maximum of the density on a bond between two like atoms of a non-metal or metalloid to those atoms.", "Electrons between the atoms, as in an electride, count as an atom's unless the density has a maximum there.", "The remaining notes are on the crystal's structure and ground state.", "r²SCAN leaves the 4f electron of trivalent Ce at the Fermi level, which can make an insulator a metal. A partly filled 4f shell has several states in r²SCAN, and a calculation can end in one that is up to 0.1 eV per atom above the lowest.", "Without a U, r²SCAN can turn an insulating sulfide or selenide with moments into a metal, as r²SCAN did GaV₄S₈ in our tests, though most such metals had no gap in HSE06 either.", "r²SCAN can give a metal moments that are too large, or that the real one lacks, and can choose the wrong order."], "caution": "The crystal's structure or ground state is in some doubt; see the notes after the results.", "structure": {"cell": {"a": 6.586, "b": 5.767, "c": 7.991, "beta": 107.23}, "sites": [["Ce", "2e", 0.2293, 0.25, 0.4315], ["Ce", "2e", 0.2477, 0.25, 0.9387], ["Ni", "2e", 0.7431, 0.25, 0.8157], ["S", "2e", 0.9198, 0.25, 0.0974], ["S", "2e", 0.9274, 0.25, 0.6184], ["S", "4f", 0.4928, 0.5068, 0.7438]], "relaxed_in": "r²SCAN", "starting_structure": "a calculated one from the Alexandria database"}, "values": {"mean_charges_e": {"Ce": 1.88, "Ni": 0.43, "S": -1.05}, "charges_of_unlike_sites_e": {"S1": -1.14, "S2": -1.15, "S3": -0.95}, "mean_basin_volumes_Å3": {"Ce": 19.2, "Ni": 11.7, "S": 23.7}}, "ground_state": {"method": "r²SCAN", "program": "our DFT code", "energy_above_hull_meV_per_atom": 62, "magnetic_order": "ferrimagnetic", "kind_of_order_is_decided_in_this_method": false}, "notes_on_the_results": {"notes": ["The remaining notes are on the crystal's structure and ground state.", "The magnetic order is undecided, since the lowest states are too close to rank with confidence."]}, "run_times": {"this_property": ["Our DFT code, r²SCAN single point with Bader charges (14 atoms, 336 k-points, spin-polarised): 22 min on 16 vCPUs (Intel Xeon)."]}}